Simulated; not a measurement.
{"formula": "Sr3CuN2", "space_group": "C2/c", "property": "orbital make-up of the electronic states", "method": {"name": "r²SCAN, with Löwdin's projections of the states", "program": "our DFT code", "known_error": "In our tests on 61 crystals, our DFT code and VASP agreed within 0.05 eV on a centre and 1 point on a share nine times in ten, but another choice of orbitals often changes a share by 10 to 60% of itself, and typically moves a centre by 0.1 eV, or by 0.3 for an early metal's d and 0.7 for a metal's p."}, "notes": ["Our DFT code projects the states on free atoms' orbitals, made orthogonal by Löwdin's method, and our own script averages over energy, so counts and shares are approximate.", "A shell's centre is the mean energy of the middle 80% of its filled states, over all its element's atoms, and its marks are the means around their 10% and 90% points. Its count includes its share of the bonds, so a formally empty shell has one too.", "What a shell has below the lowest energy that is counted, as in the 2s bands of N, O and F, is left out, so its count can be short.", "Energies are from the valence-band top, and states are counted down to −12 eV. A shell may have gaps between its marks, so its centre is a mean and needn't be a level. Weight in a distant band can pull a mark far out, and the centre too.", "The shares of the highest filled and the lowest empty state are means over any states that are degenerate with them. Those within 0.3 eV can differ, since a flatter band nearby can outweigh that state.", "The rest of the states lies in shells that aren't named, such as most elements' outer s, or in no orbital, as between the atoms. Most metals' empty p shells aren't projected on, so their neighbours' counts and shares take in part of that weight.", "The empty d shell of Sr is projected on for the shares, and not for the counts.", "The d shell of Sr is wide enough to take in part of the neighbours' states, so its weight in the filled states can be too high.", "The remaining notes are on the crystal's structure and ground state.", "r²SCAN can choose the wrong magnetic order, or give one to a crystal that really has none."], "structure": {"cell": {"a": 12.398, "b": 5.917, "c": 7.523, "beta": 107.76}, "sites": [["Sr", "4e", 0, 0.4753, 0.25], ["Sr", "8f", 0.2051, 0.037, 0.8411], ["Cu", "4a", 0, 0, 0], ["N", "8f", 0.1085, 0.2343, 0.0527]], "relaxed_in": "r²SCAN", "starting_structure": "a calculated one from the Alexandria database"}, "values": {"filled_shells": {"Cu 3d": {"electrons_per_atom": 9.5, "centre_eV": -3.31, "lower_mark_eV": -4.2, "upper_mark_eV": -1.7}, "N 2p": {"electrons_per_atom": 4.7, "centre_eV": -2.5, "lower_mark_eV": -4.3, "upper_mark_eV": -1.1}}, "shares_within_0.3_eV_of_the_valence_band_top_percent": {"Sr 4d": 53, "N 2p": 18, "Cu 3d": 6, "the rest": 23}, "shares_within_0.3_eV_of_the_conduction_band_bottom_percent": {"Sr 4d": 67, "N 2p": 10, "Cu 3d": 2, "the rest": 21}, "shares_of_the_highest_filled_state_percent": {"Sr 4d": 47, "N 2p": 20, "Cu 3d": 9, "the rest": 25}, "shares_of_the_lowest_empty_state_percent": {"Sr 4d": 88, "N 2p": 4, "the rest": 8}}, "ground_state": {"method": "r²SCAN", "program": "our DFT code", "energy_above_hull_meV_per_atom": 98, "magnetic_order": "antiferromagnetic"}, "notes_on_the_results": {"notes": ["The remaining notes are on the crystal's structure and ground state.", "Each spin is spread over several atoms or lies between them. The spin density's absolute value adds up to 0.72 μB per formula unit, and the moments within atomic spheres, without their signs, to 0.08. The state that counts as parallel spins has a net moment of 0.80 μB per formula unit."]}, "run_times": {"this_property": ["Our DFT code, r²SCAN single point with density of states, 4 runs (12 atoms, 144 k-points, 968-point k-mesh for the density of states, spin-polarised): 2.8 to 8.1 min each on 16 vCPUs (Intel Xeon), summing to 22 min.", "Of these, the runs added for the analysis of the shells (methods run: r²SCAN) used 3.1 vCPU-hours.", "A calculation may also rest on runs that weren't added for it."]}}